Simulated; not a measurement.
{"step": "HfH(NH2)Cl* → Hf(NH2)Cl* + H*", "face": "HfN(100)", "about": "Part of a network of reactions for the thermal atomic layer deposition of HfN on itself. The slab was cut from the crystal at rev-vdW-DF2's lattice (a = 4.529 Å), and is 6.9 Å thick, with its lowest 50% of atoms held and Hf and N outermost. In rev-vdW-DF2 it had the lowest surface energy of 6 endings with the film's own formula, of 6 low-index faces that aren't polar, each in its smallest cell. In rev-vdW-DF2's tests of this slab with Cl, CO and an adatom, a finer k-mesh than the energies' moved an energy of adsorption by up to 0.02 eV (1.1%), a wider cell (where the site was the same) by 0.01 eV (0.6%), and more held layers by 0.07 eV (3.0%), where the percentages are of those energies' mean size. Its low work function can bring the program's warning of density in the vacuum, but 7.5 Å more vacuum moved the energies of NH₃, NH₂ and Br by at most 0.001 eV (0.1% of their binding). Vibrations are taken on a rigid slab, so by the reduced mass the stretch of a bond to one of its N, other than H's, can be a quarter or more too low.", "method": "Plane-wave PAW DFT in our DFT code. rev-vdW-DF2 made the structures and vibrations, from starts that learned potentials proposed, and r²SCAN+rVV10, optB88-vdW and RPBE are single points on those structures. optB88-vdW is close kin to rev-vdW-DF2, so their agreement shows little, and RPBE has no dispersion, so it binds large fragments too weakly. A star marks what is adsorbed. Each fragment is alone in its cell on a clean face, where a film that grows is crowded and rough. Energies are electronic, with no zero-point energy unless they say so. The slab is Hf40N40, with its lowest 40 atoms held, in a cell of 1.03 nm² by 25 Å, with a dipole correction. Its k-mesh is 2×2 shifted for structures and 3×3 for energies, which are extrapolated from a Gaussian smearing of 0.2 eV. Each energy had a search for lower electronic states. rev-vdW-DF2's also tested for a magnet, and the other methods have spin only where it found one. Wavenumbers are with the slab held still, so by the reduced mass the stretch of a bond to one of its atoms is too low, by up to about half where that atom is much the lighter. Reactants and products are each at their lowest found, and apart, from runs that aren't among those timed here. Atoms count as bonded within 1.22 times the sum of their covalent radii plus 0.1 Å, and hollows of different stacking aren't told apart.", "search": "The learned potential PET-MAD began 18 scans and 40 guesses with the bonds half made, and refined the lowest, which it also tried at 24 other places. Another learned potential climbed from 32 copies of the lowest tops. DFT tried 1 of the lowest paths, and a lower one may exist. Moves between sites and conformers are taken to be faster than the step. One calculator jumped between all these structures, which is the likely cause of any warning on its trajectory's energy.", "known_errors": ["Against 15 barriers of small molecules on Ru, Rh, Ir and NiAl, derived from measurements (three are those of functionals that match molecular beams, one of them RPBE), the mean absolute error was 0.41 eV (46% of the mean size) in rev-vdW-DF2, 0.50 (55%) in r²SCAN+rVV10, 0.35 (39%) in optB88-vdW and 0.16 (18%) in RPBE. On average rev-vdW-DF2 put the 7 from the gas 0.56 eV (77%) too low, the 5 splittings on the surface 0.29 eV (31%) too low and the 3 recombinations 0.28 eV (22%) too high. In rev-vdW-DF2, 29 differences between them of over 0.2 eV (0.87 on average) were 58% off, and 86% had the right sign. So rev-vdW-DF2 missed our pass mark (0.2 eV and 25%, with differences under 50% off and 85% right in sign). RPBE met it. Trends between faces are barely tested. No measured case had a halogen, a precursor or a large ligand, or was on Mo or a silicide.", "In all 26 whole reactions that were checked against tabulated enthalpies (of metal halides, carbonyls and RuO₄), all four methods put the way from the gaseous precursor to the film too far uphill, by a mean 1.6 to 1.9 eV a molecule (47% to 57% of the mean size). Their spread doesn't show this error, and how it's shared among the steps is unknown.", "A random 162 steps were searched again on PET-MAD alone, about three times as hard and from another seed. In rev-vdW-DF2 its top was over 0.1 eV lower (about 14% of a typical barrier) in 24, and that much higher in 11. Only 10 of the lower ones were converged saddles that lead to the products, and those were at most 0.5 eV lower.", "As a test of the program alone, VASP made r²SCAN+rVV10 single points on the same structures for 1099 steps of smaller fragments without spin. Its barriers differed from our DFT code's by a mean 0.004 eV (0.6% of their mean size), and by at most 0.03."], "outcome": "The top is a saddle that was converged on DFT's forces, with a negative curvature along its mode. DFT relaxations from its two sides gave the structures before and after it. Those could stop at 0.05 eV/Å, so either may be a shelf and no true minimum.", "top_above_the_reactants_eV": {"rev-vdW-DF2": 0.72, "r²SCAN+rVV10": 0.73, "optB88-vdW": 0.69, "RPBE": 0.7, "range": "0.04 eV, 6% of their mean size (0.04 eV without RPBE)"}, "reaction_energy_eV": {"rev-vdW-DF2": 0.36, "r²SCAN+rVV10": 0.3, "optB88-vdW": 0.3, "RPBE": 0.26, "range": "0.10 eV, 33% of their mean size (0.06 eV without RPBE)", "signs": "agree"}, "rates": {"about": "By transition-state theory, at kT/h over the highest in free energy of the top and the two sides, with no tunnelling, diffusion or count of equivalent paths. Where two fragments meet, a constant is per site, and is to be multiplied by both coverages. The adsorbate's atoms vibrate harmonically on a rigid slab, with imaginary modes and those under 50 cm⁻¹ raised to that, which understates the entropy of what is loosely bound.", "°C": [200, 300, 400], "forward": {"rev-vdW-DF2_zero_point_change_to_the_top_eV": -0.06, "rev-vdW-DF2_prefactor_over_the_top_at_300_°C_per_s": "1.0e+13", "log10_rate_constant_per_s": {"rev-vdW-DF2": [5.9, 7.2, 8.1], "r²SCAN+rVV10": [5.9, 7.2, 8.1], "optB88-vdW": [6.2, 7.5, 8.3], "RPBE": [6.1, 7.4, 8.3], "range": [0.3, 0.3, 0.2], "range_without_RPBE": [0.3, 0.3, 0.2]}}, "backward": {"rev-vdW-DF2_zero_point_change_to_the_top_eV": -0.02, "rev-vdW-DF2_prefactor_over_the_top_at_300_°C_per_s": "6.0e+12", "log10_rate_constant_per_s": {"rev-vdW-DF2": [9.1, 9.8, 10.3], "r²SCAN+rVV10": [8.4, 9.2, 9.8], "optB88-vdW": [8.8, 9.5, 10.0], "RPBE": [8.3, 9.1, 9.6], "range": [0.8, 0.7, 0.7], "range_without_RPBE": [0.7, 0.6, 0.5]}}}, "in_rev-vdW-DF2": {"apart": {"HfH(NH2)Cl*": "Hf to 4 Hf and 1 N; Cl to 1 Hf; H to 1 Hf; N to 1 Hf", "Hf(NH2)Cl*": "Hf to 4 Hf and 1 N; Cl to 1 Hf; N to 1 Hf", "H*": "H to 1 Hf"}, "along_the_path": {"before": {"eV_against_the_top_on_the_structures_mesh": -0.74, "parting_Hf1–H3_Å": 1.99, "bonded": "Hf to 4 Hf and 1 N; Cl to 1 Hf; H to 1 Hf; N to 1 Hf"}, "top": {"eV_against_the_top_on_the_structures_mesh": 0.0, "parting_Hf1–H3_Å": 3.36, "bonded": "Hf to 4 Hf and 1 N; Cl to 1 Hf; H to 1 Hf; N to 1 Hf"}, "after": {"eV_against_the_top_on_the_structures_mesh": -0.07, "parting_Hf1–H3_Å": 3.81, "bonded": "Hf to 4 Hf and 1 N; Cl to 1 Hf; H to 2 Hf; N to 1 Hf"}}, "at_the_top": {"bonds_to_the_slab_Å": {"Hf1–N(s)": [2.06], "Hf1–Hf(s)": [3.06, 3.1, 3.12, 3.14], "Cl2–Hf(s)": [2.69], "H3–Hf(s)": [2.0], "N4–Hf(s)": [2.32]}, "own_bonds_Å": {"Hf1–Cl2": 2.48, "Hf1–N4": 2.15, "N4–H5": 1.03, "N4–H6": 1.03}, "bader_charge_e": -0.76, "bader_charges_e": {"Hf1": 1.2, "Cl2": -0.74, "H3": -0.56, "N4": -1.35, "H5": 0.35, "H6": 0.34}, "work_function_eV": {"clean": 2.87, "with_it": 3.14}, "d_band_centre_of_the_bonded_atoms_when_clean_eV": 1.44, "largest_move_of_a_slab_atom_Å": 0.24, "wavenumbers_cm-1": "322i 67 82 87 131 151 162 277 315 455 482 615 635 723 1194 1455 3320 3405", "structure_Å": "Hf1 0.00 0.00 2.05; Cl2 2.19 -1.00 2.64; H3 0.62 3.28 1.71; N4 -1.87 1.03 2.30; H5 -1.83 1.97 2.71; H6 -2.65 0.53 2.74; Hf(s) -2.04 1.11 -0.02; Hf(s) 1.05 2.21 0.08; Hf(s) 2.12 -0.95 -0.05; Hf(s) -1.00 -2.03 -0.01; N(s) 0.04 0.08 -0.01"}}, "run_times": ["a search for a fragment's poses with the learned potential PET-MAD (86 atoms): 444 s on 16 vCPUs (AMD EPYC).", "a search for a step's saddles with the learned potential PET-MAD (86 atoms): 458 s on 16 vCPUs (Intel Xeon).", "rev-vdW-DF2 search for a saddle and its ends in our DFT code, with the learned potential PET-MAD choosing the steps (86 atoms): 515 s on 16 vCPUs (AMD EPYC).", "rev-vdW-DF2 relaxation of a slab in our DFT code (80 atoms): 41 s on 16 vCPUs (AMD EPYC).", "rev-vdW-DF2 single point on a slab in our DFT code, with a search for lower electronic states, 3 runs (80 to 86 atoms): 50 to 641 s each on 16 vCPUs (AMD EPYC, Intel Xeon).", "r²SCAN+rVV10 single point on a slab in our DFT code, with a search for lower electronic states, 2 runs (80 to 86 atoms): 185 to 234 s each on 16 vCPUs (AMD EPYC).", "optB88-vdW single point on a slab in our DFT code, with a search for lower electronic states, 2 runs (80 to 86 atoms): 68 to 83 s each on 16 vCPUs (AMD EPYC).", "RPBE single point on a slab in our DFT code, with a search for lower electronic states, 2 runs (80 to 86 atoms): 60 to 182 s each on 16 vCPUs (AMD EPYC, Intel Xeon).", "searches for saddles and their ends with a learned potential, and not DFT (86 atoms): 13 s on one shared H100.", "rev-vdW-DF2 force constants of an adsorbate by finite differences in our DFT code (86 atoms): 1,115 s on 16 vCPUs (Intel Xeon)."]}